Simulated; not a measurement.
{"material": "amorphous Ta₅₄Y₂₉Zr₁₇ oxide", "family": "amorphous high-κ oxides", "design": {"base": "Ta", "second": "Zr", "second_percent": 17, "third": "Y", "third_percent": 29, "fourth": null, "fourth_percent": 0, "nitrogen": 0}, "nominal_atomic_percent": {"O": 68.0, "Ta": 17.28, "Y": 9.28, "Zr": 5.44}, "method": "One cell of this glass, which learned potentials quenched from the melt and DFT then relaxed. One cell's values scatter about the glass's. Springs kept the hot anions from pairing. So fast a quench leaves more disorder than a real glass has, and the composition may really crystallise or unmix. VASP then calculated the cells in r²SCAN+rVV10 at one k-point, without spin. A cell counts as relaxed if no force is over 0.15 eV/Å. A learned potential proposes how the ions follow a strain or a field, and directions in which it slides are pinned. That can leave one cell's modulus a fifth too high. The moduli are Voigt's averages, an upper bound. Neighbours are counted within 1.32 times the cation's usual distance to its three nearest anions, and their means are over the cations. The mean bond length averages each kind of bond's median. The formation energy is from the elements' crystals and molecules, whose runs had their own cutoff and k-meshes, with no correction. The electrons' responses are plain r²SCAN's. The spectrum is of independent electrons on a finer mesh, with the empty bands raised by HSE06's shift. Tauc's line is fitted where α is 30,000 to 200,000 per cm, and no gap is given where it ends well below the cells' lowest transitions. The index is at 633 nm, from ε∞ in a finite field, with that spectrum's dispersion.", "check_against_measurements": {"summary": "Against measurements on dense films and bulk glasses of oxides and oxynitrides, this method's mean error, and its root-mean-square error in a change, were: density 1% low and 5% (45 cases); Young's modulus 18% low and 21% (29 cases); index 1% high and 3% (34 cases); dielectric constant κ 3% low and 37% (76 cases); Tauc gap 13% low and 23% (31 cases, and 1 with no value). Over amorphous materials of all sorts, they were 1% high and 2% for 50 bond lengths, and 1% high and 13% for 53 coordination numbers. No formation energy or thermal conductivity was compared.", "properties": {"density": {"bar": "met", "least_change_taken_as_resolved": "12%"}, "Young's modulus": {"bar": "missed, with an error in a change of 21% (23% among films), against a bar of 11% and 64% for predicting no change", "least_change_taken_as_resolved": "26%"}, "refractive index": {"bar": "missed, with an error in a change of 4.1% among films, against a bar of 3.5% and 19% for predicting no change", "least_change_taken_as_resolved": "7%"}, "dielectric constant κ": {"bar": "missed, with an error in a change of 37% (45% among films), against a bar of 15% and 90% for predicting no change", "least_change_taken_as_resolved": "57%"}, "Tauc gap": {"bar": "missed, with an error in a change of 23%, against a bar of 9% and 39% for predicting no change", "least_change_taken_as_resolved": "26%"}, "mean bond length": {"bar": "missed, with an error in a change of 2.7% among films, against a bar of 2% and 22% for predicting no change", "least_change_taken_as_resolved": "4%"}, "mean coordination number": {"bar": "missed, with an error in a change of 13% (15% among films), against a bar of 10% and 69% for predicting no change", "least_change_taken_as_resolved": "17%"}}}, "atoms_in_the_cell": {"O": 66, "Ta": 17, "Y": 9, "Zr": 5}, "density_g_per_cm3": 6.934, "youngs_modulus_gpa": 111.82, "mean_coordination": 6.226, "mean_bond_length_angstrom": 2.123, "formation_energy_ev_per_atom": -3.383, "static_dielectric_constant": 22.043, "refractive_index": 2.094, "tauc_gap_ev": 4.968, "bulk_modulus_gpa": 83.821, "shear_modulus_gpa": 43.76, "electronic_dielectric_constant": 4.229, "hse06_gap_between_levels_at_gamma_ev": 4.944, "failures": [], "structure_from_the_learned_potential": {"cubic_cell_side_angstrom": 10.941, "positions_angstrom": {"O": [[6.8, 6.437, 9.34], [8.117, 4.161, 10.065], [5.84, 3.917, 0.149], [8.447, 6.284, 4.101], [3.088, 6.786, 2.047], [5.226, 5.408, 7.242], [9.571, 0.725, 10.162], [2.449, 6.694, 10.376], [7.193, 7.362, 1.125], [2.188, 0.981, 9.563], [6.903, 1.643, 0.893], [8.335, 8.9, 10.265], [3.004, 2.881, 0.449], [10.398, 7.294, 2.278], [10.777, 6.872, 5.724], [1.722, 9.541, 5.907], [9.906, 4.318, 2.999], [6.242, 2.995, 7.187], [0.847, 1.25, 6.659], [9.35, 0.727, 6.536], [7.462, 0.225, 4.229], [2.819, 0.584, 3.638], [9.587, 3.601, 7.851], [0.926, 0.865, 1.407], [3.643, 4.581, 9.639], [9.811, 9.369, 5.573], [5.191, 8.118, 7.506], [2.539, 7.513, 7.8], [6.054, 10.584, 9.222], [1.77, 2.88, 2.838], [9.122, 1.304, 1.79], [10.887, 8.379, 10.752], [0.271, 6.355, 8.558], [5.235, 6.959, 3.51], [6.242, 4.802, 4.964], [4.941, 8.633, 10.218], [5.808, 10.068, 2.336], [7.899, 9.375, 7.552], [8.725, 3.589, 5.422], [0.706, 3.824, 6.029], [6.38, 0.362, 6.539], [4.603, 9.334, 5.169], [3.427, 6.997, 5.396], [1.112, 3.47, 9.186], [7.039, 2.734, 3.373], [1.054, 5.11, 0.988], [7.484, 8.64, 5.091], [4.44, 2.116, 5.326], [10.667, 1.958, 4.396], [4.672, 1.806, 2.418], [7.207, 4.774, 2.055], [9.09, 6.124, 0.211], [10.11, 3.142, 0.461], [1.523, 5.818, 3.896], [5.059, 6.186, 0.339], [3.668, 10.382, 7.685], [3.264, 3.285, 7.415], [8.042, 6.528, 6.769], [4.339, 4.486, 2.455], [2.264, 9.341, 9.846], [3.33, 4.473, 5.036], [3.494, 10.894, 0.801], [8.814, 9.392, 2.025], [0.187, 9.645, 8.276], [4.589, 1.687, 9.17], [7.63, 1.894, 9.104]], "Ta": [[0.211, 10.375, 6.619], [7.8, 4.403, 3.979], [9.048, 7.402, 5.475], [9.134, 7.993, 0.777], [6.169, 1.296, 8.227], [2.784, 2.81, 9.346], [4.676, 3.775, 6.274], [3.487, 8.922, 6.597], [1.265, 7.729, 9.436], [2.765, 1.333, 1.883], [0.237, 5.671, 2.554], [5.875, 3.129, 1.847], [3.635, 5.983, 3.662], [10.207, 2.662, 6.313], [7.041, 5.58, 0.2], [7.982, 10.372, 5.947], [8.617, 2.098, 10.861]], "Y": [[5.083, 8.112, 1.532], [10.423, 4.706, 9.86], [5.053, 0.314, 4.247], [4.407, 6.593, 9.051], [7.537, 4.631, 7.903], [0.551, 10.726, 10.414], [5.89, 7.124, 5.637], [1.577, 5.868, 6.344], [2.142, 2.339, 4.968]], "Zr": [[7.611, 10.909, 2.276], [3.923, 10.527, 9.778], [6.794, 8.683, 9.057], [3.271, 5.034, 0.657], [10.729, 2.358, 2.445]]}}, "structure_relaxed_by_dft": {"cubic_cell_side_angstrom": 10.887, "positions_angstrom": {"O": [[6.801, 6.448, 9.283], [8.082, 4.133, 10.019], [5.779, 3.915, 0.117], [8.333, 6.27, 4.016], [3.052, 6.771, 2.038], [5.217, 5.376, 7.215], [9.798, 1.086, 9.746], [2.419, 6.666, 10.328], [7.122, 7.387, 1.083], [2.144, 0.986, 9.552], [6.91, 1.629, 0.848], [8.281, 9.143, 10.425], [2.998, 2.869, 0.453], [10.35, 7.208, 2.304], [10.719, 6.772, 5.656], [1.709, 9.461, 5.85], [9.836, 4.269, 3.076], [6.227, 2.97, 7.121], [0.861, 1.239, 6.636], [9.309, 0.702, 6.564], [7.466, 0.237, 4.21], [2.821, 0.593, 3.614], [9.551, 3.582, 7.85], [0.953, 0.824, 1.411], [3.62, 4.564, 9.576], [9.77, 9.313, 5.552], [5.158, 8.098, 7.466], [2.504, 7.491, 7.771], [5.991, 10.534, 9.168], [1.673, 2.863, 2.832], [9.207, 1.023, 1.472], [10.781, 8.341, 10.73], [0.222, 6.335, 8.521], [5.22, 6.948, 3.481], [6.167, 4.702, 4.892], [4.909, 8.594, 10.167], [5.809, 10.025, 2.314], [7.861, 9.315, 7.569], [8.638, 3.572, 5.47], [0.683, 3.785, 5.97], [6.311, 0.318, 6.479], [4.567, 9.269, 5.096], [3.446, 6.929, 5.411], [1.079, 3.489, 9.145], [7.203, 2.678, 3.236], [1.052, 5.061, 0.984], [7.432, 8.608, 5.083], [4.415, 2.071, 5.334], [10.501, 1.875, 4.377], [4.679, 1.834, 2.443], [7.132, 4.784, 2.04], [9.017, 6.129, 0.239], [9.956, 3.228, 0.616], [1.544, 5.786, 3.894], [5.032, 6.18, 0.331], [3.629, 10.354, 7.631], [3.221, 3.274, 7.35], [8.01, 6.478, 6.685], [4.315, 4.47, 2.435], [2.23, 9.305, 9.856], [3.304, 4.425, 4.986], [3.542, 10.837, 0.833], [8.782, 9.245, 2.264], [0.217, 9.519, 8.244], [4.532, 1.695, 9.131], [7.526, 1.878, 9.052]], "Ta": [[0.226, 10.303, 6.599], [7.812, 4.367, 3.956], [9.014, 7.363, 5.389], [9.066, 7.984, 0.875], [6.08, 1.278, 8.155], [2.753, 2.81, 9.261], [4.683, 3.769, 6.207], [3.487, 8.861, 6.555], [1.224, 7.709, 9.39], [2.774, 1.35, 1.857], [0.251, 5.584, 2.575], [5.915, 3.085, 1.789], [3.636, 5.937, 3.628], [10.142, 2.618, 6.324], [6.994, 5.579, 0.202], [7.939, 10.309, 5.936], [8.628, 2.097, 10.711]], "Y": [[4.977, 8.122, 1.522], [10.379, 4.715, 9.872], [5.045, 0.298, 4.225], [4.384, 6.591, 9.0], [7.527, 4.603, 7.838], [0.477, 10.67, 10.385], [5.871, 7.073, 5.61], [1.588, 5.802, 6.323], [2.141, 2.309, 4.966]], "Zr": [[7.609, 10.827, 2.261], [3.868, 10.491, 9.728], [6.822, 8.674, 9.132], [3.259, 5.013, 0.646], [10.625, 2.246, 2.437]]}}, "run_times": ["melt and quench on the learned potential PET-MAD-S 1.6 (with VASP's single points, to correct its pressure), 6 runs (97 to 103 atoms): 7,507 to 9,701 s each on 4 vCPUs (AMD EPYC).", "r²SCAN+rVV10 relaxation in VASP, 6 runs (97 to 103 atoms): 493 to 1,508 s each on 16 vCPUs (AMD EPYC, Intel Xeon).", "r²SCAN response to a field in VASP, 4 runs (97 to 100 atoms): 1,550 to 3,199 s each on 16 vCPUs (AMD EPYC).", "r²SCAN+rVV10 force constants in VASP, 4 runs (97 to 100 atoms): 458 to 779 s each on 16 vCPUs (AMD EPYC, Intel Xeon).", "r²SCAN+rVV10 elastic constants in VASP, 6 runs (97 to 103 atoms): 488 to 1,663 s each on 16 vCPUs (AMD EPYC, Intel Xeon).", "HSE06 levels in VASP, 4 runs (97 to 100 atoms): 199 to 280 s each on 16 vCPUs (AMD EPYC, Intel Xeon).", "r²SCAN optical spectrum in VASP, 4 runs (97 to 100 atoms): 596 to 1,113 s each on 16 vCPUs (AMD EPYC)."]}